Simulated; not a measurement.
{"formula": "CH4N3Rb", "space_group": "Pnma", "property": "electronic permittivity and Born charges", "method": {"name": "HSE06 perturbation theory, with the ions held, on the structure from r²SCAN+rVV10", "program": "dft", "known_error": "In our tests of HSE06 on 19 crystals without moments, the electronic permittivity was typically 2% from the measured one, and at worst 35% too low, but no tested crystal was molecular or hydrogen-bonded."}, "notes": ["The indices and the reflectance, at normal incidence, hold well below the gap and above the vibrations, and the polarisability is by Clausius and Mossotti's relation. A single permittivity is a mean over directions, and the single index and the reflectance follow from the mean electronic permittivity. The principal indices are listed lowest first, and the birefringence is their spread.", "Tensors have x along a and y in the plane of a and b, and a Born tensor is that of the atom at its site's listed position, with a row for each direction of the field. An element's sites are numbered in the structure's order.", "The structure's stability wasn't tested in HSE06.", "The remaining notes are on the crystal's structure and ground state.", "The gap in r²SCAN+rVV10 is typically 20 to 30% too narrow, by our tests."], "values": {"electronic_permittivity": 2.82, "refractive_index": 1.68, "principal_refractive_indices": [1.63, 1.651, 1.754], "birefringence": 0.124, "reflectance_below_the_gap": 0.064, "electronic_polarisability_Å3_per_formula_unit": 8.0, "electronic_permittivity_tensor": [[2.66, 0, 0], [0, 3.08, 0], [0, 0, 2.73]], "born_charges_e": [{"site": "Rb", "mean": 1.28, "tensor": [[1.28, 0, 0.12], [0, 1.23, 0], [-0.03, 0, 1.32]]}, {"site": "C", "mean": 1.61, "tensor": [[0.96, 0, 1.12], [0, 2.55, 0], [1.06, 0, 1.33]]}, {"site": "N1", "mean": -1.36, "tensor": [[-1.32, 0, -0.53], [0, -1.03, 0], [-0.35, 0, -1.72]]}, {"site": "N2", "mean": -1.47, "tensor": [[-1.11, 0.29, -0.09], [0.3, -2.19, 0.31], [-0.08, 0.38, -1.11]]}, {"site": "H1", "mean": 0.51, "tensor": [[0.4, -0.28, 0.07], [-0.31, 0.66, -0.39], [0.02, -0.34, 0.47]]}, {"site": "H2", "mean": 0.19, "tensor": [[0.25, 0.11, 0.07], [0.01, 0.15, -0.09], [0.09, -0.15, 0.18]]}]}, "structure": {"cell": {"a": 6.871, "b": 6.976, "c": 7.408}, "sites": [["Rb", "4c", 0.0261, 0.25, 0.074], ["C", "4c", 0.1424, 0.25, 0.6275], ["N", "4c", 0.0198, 0.25, 0.48], ["N", "8d", 0.1969, 0.0765, 0.6861], ["H", "8d", 0.0476, 0.6262, 0.56], ["H", "8d", 0.2031, 0.593, 0.2866]], "relaxed_in": "r²SCAN+rVV10", "starting_structure": "a measured one from the Crystallography Open Database"}, "ground_state": {"method": "r²SCAN+rVV10", "program": "dft", "energy_above_hull_meV_per_atom": 0, "magnetic_order": "none"}, "run_times": {"this_property": ["HSE06 single point (36 atoms, 8 k-points): 11 s on 16 vCPUs (AMD EPYC).", "HSE06 DFPT permittivity and Born charges with their ground state (36 atoms, 8 k-points, further k-points of its own for the field's response): 60 s on 16 vCPUs (AMD EPYC).", "Together these used 19 vCPU-minutes."]}}